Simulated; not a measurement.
{"formula": "Ba3Mg4Sn4", "space_group": "Immm", "property": "optical response and colour of a metal", "method": {"name": "r²SCAN", "program": "dft", "known_error": "In our tests on 21 metals, its reflectance near 633 nm missed the measured one by 4 percentage points in the median, but by 19 to 28 in copper, TiN and AuAl₂, and in an earlier test by 38 in VN."}, "notes": ["The spectrum is that of independent particles, without local fields or spin–orbit coupling. The free electrons' damping isn't calculated, but taken as 0.1 eV. The transitions between bands are smeared by 0.1 eV, and their lifetimes, which would smooth peaks and dips, are left out.", "A reflectance is a flat surface's at normal incidence, and the colour is that of its mirror reflection in daylight. They and ε are means over polarisations. The film is free-standing and has that mean ε, and the sunlight is AM1.5G. The sphere is far smaller than the wavelength, and a value for a range is a mean over photon energy."], "caution": "Some of these results are doubtful; see the notes after them.", "values": {"unscreened_plasma_energy_of_free_electrons_eV": null, "polarisation_of_plasmon_and_onset": "none, as they are those of the mean ε", "lowest_plasmon_eV": null, "interband_onset_eV": null, "reflectance_percent": {"450 nm": 60, "550 nm": 58, "633 nm": 53, "650 nm": 52}, "permittivity_at_633_nm": {"ε1": 18, "ε2": 25}, "interband_ε2": {"0.5 eV": 3.4, "0.75 eV": 6.1, "1 eV": 7.8, "1.25 eV": 13, "1.5 eV": 17, "2 eV": 26, "3 eV": 16, "5 eV": 4.9}, "colour_CIELAB": {"L*": 80, "a*": -2, "b*": -3, "C*": 4}, "sunlight_absorbed_by_an_opaque_piece_percent": 48, "daylight_through_a_10_nm_film_percent": 14, "width_of_hyperbolic_range_eV": 0.0, "absorption_of_a_small_sphere_in_water_um2_per_um3": {"400 to 700 nm": 10, "700 to 1350 nm": 2.2}, "mean_interband_ε2_from_800_to_2500_nm": 9.5}, "structure": {"cell": {"a": 5.135, "b": 7.91, "c": 16.654}, "sites": [["Ba", "2a", 0, 0, 0], ["Ba", "4j", 0.5, 0, 0.3777], ["Mg", "8l", 0, 0.3026, 0.3298], ["Sn", "4h", 0, 0.1858, 0.5], ["Sn", "4i", 0, 0, 0.2183]], "relaxed_in": "r²SCAN", "starting_structure": "a calculated one from the Alexandria database"}, "ground_state": {"method": "r²SCAN", "program": "dft", "energy_above_hull_meV_per_atom": 24, "magnetic_order": "none"}, "notes_on_the_results": {"notes": ["In this method it is a semimetal, whose few free carriers depend on how the Fermi level is smeared. Their plasma energy comes out about 1.1 eV (1.6 along a, 1.0 along b and 0.6 along c), which is too rough to count as a value, and the plasmon gets none either.", "Up to 8 eV, the mean ε₂ of the transitions between bands has a local peak of 30 at 2.3 eV. It is already over 1 at 0.3 eV, the lowest energy that is looked at, so no onset is given.", "At 633 nm, depending on the polarisation, it reflects 51% along a, 53% along b and 55% along c, a contrast of 4 points.", "The absorption of a small sphere of it in water has no strong, clear peak between 0.5 and 5 eV, but rises to 109 μm² per μm³ by 5 eV. The sphere's plasmon needs ε₁ near −3.5 and a small ε₂.", "From 2.23 eV to 2.45 eV, ε₁ is negative for one polarisation and positive for another, and that is the widest of several such stretches. But to count as hyperbolic it has to be larger in size than ε₂ in both, and no such range is 0.05 eV wide. Within that stretch it comes nearest at 2.32 eV, where ε is 9.0 + 31i along a, 11 + 38i along b and −2.2 + 23i along c."]}, "run_times": {"this_property": ["r²SCAN single point with independent-particle optics (11 atoms, 200 k-points, 100-point k-mesh for the optics, 170 bands, k·p interpolation between the k-points): 2.1 min on 4 vCPUs (AMD EPYC)."]}}